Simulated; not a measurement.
{"formula": "WTe2I", "space_group": "Pmmn", "property": "band gap", "method": {"name": "HSE06, without phonons or spin–orbit coupling, but for the values that name the coupling", "program": "dft", "known_error": "In our tests HSE06 closed several narrow gaps, of up to 0.3 eV, and an optical one of 0.75 eV. A zero can also be false where the real crystal has a lower symmetry."}, "notes": ["The calculation keeps the crystal's symmetry, so it could miss a gap that needs orbitals or charges to order, or atoms to pair."], "values": {"band_gap_eV": 0.0, "band_gap_with_spin_orbit_eV": 0.0}, "structure": {"origin_choice": 2, "cell": {"a": 3.5, "b": 21.769, "c": 6.238}, "sites": [["W", "4e", 0.25, 0.0047, 0.1779], ["Te", "4e", 0.25, 0.0677, 0.5733], ["Te", "4e", 0.25, 0.5957, 0.9162], ["I", "2a", 0.25, 0.25, 0.3438], ["I", "2a", 0.25, 0.25, 0.8411]], "relaxed_in": "r²SCAN+rVV10", "starting_structure": "a calculated one from the Open Quantum Materials Database"}, "ground_state": {"method": "r²SCAN+rVV10", "program": "dft", "energy_above_hull_meV_per_atom": 74, "band_gap_eV": 0.0, "band_gap_with_spin_orbit_eV": 0.0, "magnetic_order": "none"}, "notes_on_the_results": {"notes": ["When HSE06 is made self-consistent with spin–orbit coupling, there is still no gap."]}, "run_times": {"this_property": ["HSE06 single point with band energies (16 atoms, 42 k-points, bands at 8 k-points): 47 s on 32 vCPUs (AMD EPYC).", "HSE06 single point (16 atoms, 42 k-points): 33 s on 32 vCPUs (Intel Xeon).", "r²SCAN+SOC single point with band energies (16 atoms, 56 k-points, with a search for the band edges over many further k-points): 29 s on 16 vCPUs (AMD EPYC).", "HSE06+SOC single point with band energies (16 atoms, 42 k-points, bands at 2 k-points): 23 min on 8 vCPUs (AMD EPYC).", "r²SCAN single point (16 atoms, 24 k-points): 14 s on 4 vCPUs (AMD EPYC).", "r²SCAN single point (16 atoms, 196 k-points): 10 s on 16 vCPUs (AMD EPYC).", "r²SCAN single point with band energies (16 atoms, 90 k-points, bands at 108 k-points): 21 s on 16 vCPUs (AMD EPYC).", "Together these used 4.1 vCPU-hours."]}}